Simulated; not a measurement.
{"formula": "Ba2ReF8", "space_group": "C2/m", "property": "band gap", "method": {"name": "HSE06, without phonons or spin–orbit coupling", "program": "dft", "known_error": "In our one test on a magnet of a 4d or 5d metal HSE06's gap was about 2 eV wider than the measured one, and in 44 magnetic insulators of 3d metals it missed by 0.7 eV on average."}, "notes": ["Whether the gap is direct is judged in the zone of the magnetic cell, which is twice as large as the crystal's primitive cell and folds its bands.", "Excitations within a partly filled d shell can absorb light far below this gap.", "Spin–orbit coupling, which is left out, may change this gap.", "The remaining notes are on the crystal's structure and ground state.", "The magnetic orders were compared without spin–orbit coupling, which is strong on Re, and can change which is lowest.", "r²SCAN can choose the wrong magnetic order, or give one to a crystal that really has none."], "values": {"band_gap_eV": 4.03, "gap_type": "indirect, but nearly direct", "least_direct_gap_eV": 4.05, "band_gap_with_spin_orbit_eV": null}, "structure": {"cell": {"a": 10.742, "b": 8.02, "c": 4.936, "beta": 109.29}, "sites": [["Ba", "4i", 0.3359, 0, 0.6398], ["Re", "2a", 0, 0, 0], ["F", "4i", 0.1135, 0, 0.7647], ["F", "4i", 0.4116, 0, 0.1927], ["F", "8j", 0.1198, 0.1691, 0.2419]], "relaxed_in": "r²SCAN", "starting_structure": "a calculated one from the Alexandria database"}, "ground_state": {"method": "r²SCAN", "program": "dft", "energy_above_hull_meV_per_atom": 43, "band_gap_eV": 2.54, "band_gap_with_spin_orbit_eV": 2.3, "magnetic_order": "antiferromagnetic"}, "notes_on_the_results": {"notes": ["HSE06 with spin–orbit coupling isn't set up here for magnets. The change that the coupling makes in r²SCAN would leave a gap of 3.79 eV, but what it does to this partly filled shell there needn't hold in HSE06."]}, "run_times": {"this_property": ["HSE06 single point with band energies (22 atoms, 18 k-points, bands at 5 k-points, spin-polarised): 72 s on 16 vCPUs (Intel Xeon)."]}}